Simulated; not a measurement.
{"formula": "CaScPt2Ga", "space_group": "I-4m2", "property": "Bader charges", "method": {"name": "r²SCAN, with Bader's analysis of the density", "program": "our DFT code", "known_error": "In our tests on over 100 crystals, our DFT code's and VASP's mean charges of an element differed by 0.01 e in the median, and by about 0.3 e at most, in perchlorates, where our DFT code's match a calculation with all the electrons."}, "notes": ["A Bader charge is not an oxidation state: in a salt it's usually smaller, and in an alloy it also counts how the atoms share the space.", "Our own script averages the atoms' charges, and gives any maximum of the density on a bond between two like atoms of a non-metal or metalloid to those atoms.", "Electrons between the atoms, as in an electride, count as an atom's unless the density has a maximum there.", "The values leave out spin–orbit coupling."], "values": {"mean_charges_e": {"Ca": 1.45, "Sc": 1.59, "Pt": -1.61, "Ga": 0.18}, "mean_basin_volumes_Å3": {"Ca": 14.0, "Sc": 10.9, "Pt": 29.5, "Ga": 17.3}}, "structure": {"cell": {"a": 4.129, "c": 11.876}, "sites": [["Ca", "2a", 0, 0, 0], ["Sc", "2c", 0, 0.5, 0.25], ["Pt", "4e", 0, 0, 0.3891], ["Ga", "2d", 0, 0.5, 0.75]], "relaxed_in": "r²SCAN", "starting_structure": "a calculated one from the Alexandria database"}, "ground_state": {"method": "r²SCAN", "program": "our DFT code", "energy_above_hull_meV_per_atom": 69, "magnetic_order": "none"}, "run_times": {"this_property": ["Our DFT code, r²SCAN single point with Bader charges (5 atoms, 864 k-points): 21 s on 4 vCPUs (AMD EPYC)."]}}